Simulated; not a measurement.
{"formula": "K3LiP2O7", "space_group": "C222_1", "property": "piezoelectric response", "method": {"name": "r²SCAN, from the Berry phases and stresses of strained cells, the Born charges and the vibrations at Γ, at 0 K", "program": "dft", "known_error": "In our tests of r²SCAN on three crystals like wurtzite, d₃₃ was 2 to 20% from the measured one, and a soft crystal's coefficients, or those whose electrons' and atoms' parts largely cancel, can be much further off."}, "notes": ["The coefficients are the independent ones of one domain, in Voigt's notation, with x along a and y in the plane of a and b. e is for a held strain, and d for a free crystal. Both change sign in the inverted crystal.", "The remaining notes are on the crystal's structure and ground state.", "The gap in r²SCAN is typically 20 to 30% too narrow, by our tests."], "structure": {"cell": {"a": 6.051, "b": 9.304, "c": 13.319}, "sites": [["K", "4a", 0.1345, 0, 0], ["K", "8c", 0.1201, 0.3437, 0.1234], ["Li", "4b", 0, 0.9892, 0.25], ["P", "8c", 0.134, 0.3078, 0.8447], ["O", "4b", 0, 0.6223, 0.25], ["O", "8c", 0.0192, 0.3235, 0.5659], ["O", "8c", 0.1577, 0.1001, 0.3523], ["O", "8c", 0.1865, 0.1521, 0.8187]], "relaxed_in": "r²SCAN", "starting_structure": "a calculated one from the Materials Project"}, "values": {"largest_longitudinal_e_C_per_m2": 0.08, "largest_longitudinal_d_pC_per_N": 1.6, "largest_shear_d_pC_per_N": 5.4, "size_of_hydrostatic_d_pC_per_N": 0.0, "largest_longitudinal_g_mV_m_per_N": 28.9, "largest_thickness_coupling_k2_percent": 0.2, "largest_shear_thickness_coupling_k2_percent": 0.6, "largest_clamped_film_e31f_C_per_m2": 0.15, "largest_harvesting_figure_GPa": 0.4, "e_C_per_m2": {"e14": 0.03, "e25": 0.04, "e36": 0.15}, "d_pC_per_N": {"d14": 1.3, "d25": 1.6, "d36": 5.4}, "elastic_constants_GPa": {"C11": 74.3, "C12": 33.1, "C13": 26.1, "C22": 76.7, "C23": 19.7, "C33": 86.2, "C44": 22.8, "C55": 24.6, "C66": 27.2}}, "ground_state": {"method": "r²SCAN", "program": "dft", "energy_above_hull_meV_per_atom": 0, "magnetic_order": "none"}, "notes_on_the_results": {"notes": ["The longitudinal e is largest in size along (x, y, z) = (0.58, 0.58, 0.58), at +0.08 C/m². Of that, −0.09 comes from the electrons with the atoms held, and +0.17 from the atoms' shifts.", "A plate's most nearly longitudinal thickness vibration has a coupling k² of up to 0.2%, with the plate's normal along (x, y, z) = (0.58, 0.58, 0.57). Along it, the static permittivity with the cell held is 6.2, and the stiffness against stretching is 77 GPa. A shear thickness vibration's k² is up to 0.6%, with the normal along (x, y, z) = (0.00, 0.70, 0.72). Its motion is along (x, y, z) = (1.00, 0.00, 0.00), with an e of 0.09 C/m² in size and a stiffness at zero field of 25.9 GPa. The static permittivity along that normal is 6.4.", "In a film that its substrate holds in the plane, the transverse coefficient e₃₁,f, which is the charge on its faces for a stretch in the plane, is up to 0.15 C/m² in size, with the film's normal along (x, y, z) = (0.26, 0.26, 0.93). With that normal, e₃₁,f is −0.15 C/m² for a stretch along (x, y, z) = (−0.70, 0.71, 0.00), against +0.09 for one across that. Of the −0.15, +0.10 comes from the electrons with the atoms held, and −0.25 from the atoms' shifts. The harvesting figure e₃₁,f²/ε is up to 0.40 GPa, with the normal along (x, y, z) = (0.26, 0.26, 0.93), where the film's relative permittivity is 6.3.", "In size, the largest longitudinal d is 1.6 pC/N, along (x, y, z) = (0.58, 0.58, 0.58). The largest voltage coefficient g of a plate with electrodes on its faces, which is d over the free crystal's permittivity, both along its normal, is 28.9 mV m/N, along (x, y, z) = (0.58, 0.58, 0.57). The largest shear coefficient of any cut is 5.4 pC/N in size, with the field along c, and the shear in the plane normal to the field. The crystal isn't polar, so an equal pressure on all sides gives no polarisation."]}, "run_times": {"this_property": ["r²SCAN DFPT Γ-point phonons, permittivity and Born charges with their ground state (26 atoms, 24 k-points, further k-points of its own for the field's response): 2.3 min on 16 vCPUs (Intel Xeon).", "r²SCAN single point with Berry-phase polarisation, 7 runs (26 atoms, 50 k-points): 21 to 56 s each on 4 vCPUs, summing to 3.2 min.", "Together these used 50 vCPU-minutes."]}}